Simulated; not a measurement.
{"formula": "ScTiSbO6", "space_group": "P-31c", "property": "point defect", "of": {"defect": "Si on Sb's site"}, "method": {"name": "HSE06 supercell at one k-point, with the atoms held where r²SCAN left them after a search in PBEsol, and corrected for its size", "program": "VASP 6.6.1, with our DFT code for the band gap and the permittivities, and pydefect 0.10.1 for the correction", "known_error": "Only two deep acceptors' levels were checked, which were 0.06 and 0.13 eV deeper than measured; it binds localised holes less deeply than our study in r²SCAN, by up to 2 eV in the widest gaps."}, "notes": ["Charges from +3 to −1 were calculated, in a supercell of 72 atoms whose images lie 10.2 Å apart. There, at one mean-value k-point, away from Γ, VASP relaxed 16 defect structures with PBEsol, and then, with r²SCAN, the best at each charge that the defect held. A relaxation stops, often at its first step in the second functional, once it is predicted to gain under 4 meV more in the first or 8 meV in the second, and that gain is counted. One that runs out of steps may have up to 50 meV left. The size correction (after Kumagai and Oba) uses a static permittivity of 27 to 28 by axis.", "VASP then ran HSE06 on four of the defect's structures and on the perfect cell, with the atoms held. Those are the states that were stable in r²SCAN or might become so, and the hybrid hasn't tested any other charge. The valence-band top is the perfect cell's highest level, moved by r²SCAN's step from its k-point to the true top, and the gap of 4.4 eV is HSE06's by our DFT code. These values leave out spin–orbit coupling, which hardly changes the ground state's gap.", "This Si has no valence electron left to give once the defect's charge is −1, so at +1 the further holes are on the host's atoms. Only the nearest neighbours are listed, so longer bonds may be left out.", "In such a compound of Ti, HSE06's gap may be too wide as well as too narrow, and the levels' depths err with it.", "The remaining notes are on the crystal's structure and ground state.", "In a wide-gap oxide of Ti, V, Nb, Ta, Mo or W, the gap in r²SCAN is typically 0 to 15% below the measured edge of absorption, by our tests."], "caution": "Some of these results are doubtful; see the notes after them.", "values": {"host_band_gap_eV": 4.44, "stable_charges": null, "transition_levels": [{"charges": "+2/+1", "above_valence_band_eV": null, "below_conduction_band_eV": null}, {"charges": "+1/0", "above_valence_band_eV": null, "below_conduction_band_eV": null}, {"charges": "0/-1", "above_valence_band_eV": 1.04, "below_conduction_band_eV": 3.39}]}, "structure": {"cell": {"a": 5.103, "c": 9.12}, "sites": [["Sc", "2b", 0, 0, 0], ["Ti", "2c", "1/3", "2/3", 0.25], ["Sb", "2d", "2/3", "1/3", 0.25], ["O", "12i", 0.0025, 0.3497, 0.1334]], "relaxed_in": "r²SCAN", "starting_structure": "a calculated one from the Alexandria database"}, "ground_state": {"method": "r²SCAN", "program": "our DFT code", "energy_above_hull_meV_per_atom": 58, "magnetic_order": "none"}, "notes_on_the_results": {"notes": ["The study in r²SCAN has these doubts. The closed shell at a charge of +1 came out unstable beside a stable open one, from whose structure it wasn't started. So a lower form or spin of it may have been missed, and its energy and levels aren't settled. By this method a hole also traps itself in the perfect crystal, by 0.67 eV, so no more than the rest of its depth binds it to the defect. The hybrid ran only on its structures, so a level beside a charge of +1 isn't settled here either.", "As the Fermi level rises through the gap, the defect's charge seems to go from +2 to +1, then 0, then −1. (+2/+1) isn't settled, and came out 0.39 eV above the valence-band top and 4.05 eV below the conduction-band bottom. (+1/0) isn't settled, and came out 0.53 eV above the valence-band top and 3.91 eV below the conduction-band bottom. (0/−1) lies 1.04 eV above the valence-band top and 3.39 eV below the conduction-band bottom.", "Counting from the valence-band top, the study from r²SCAN's energies, in the same gap, has (+2/0) unsettled at 0.36 eV; (0/−1) at 1.17 eV. That study's energy at a charge of 0 isn't plain r²SCAN's, whose self-interaction tends to spread a carrier. The trapped hole's energy is taken from its orbital, as calculated in the same structure without that carrier. Not all of that study's levels are settled.", "At a charge of −1, it has 6 O at 1.80 Å, where Sb had 6 O at 1.98 Å. At a charge of 0, with one unpaired electron and 69% of the atoms' spin on one O, it has 6 O at 1.77 to 1.83 Å, where Sb had 6 O at 1.98 Å. At a charge of +1, it has 6 O at 1.69 to 1.81 Å, where Sb had 6 O at 1.98 Å, and lies 0.3 Å off the site, and two O have formed a bond of 1.56 Å. At a charge of +2, with one unpaired electron and 77% of the atoms' spin on three O, it has 6 O at 1.67 to 1.85 Å, where Sb had 6 O at 1.98 Å, and lies 0.4 Å off the site, and two O have formed a bond of 1.48 Å.", "At a charge of +2, HSE06 leaves a force of 1.2 eV/Å, net of any in the perfect cell, on an atom, so that state might gain up to some tenths of an eV by relaxing. With self-interaction taken out, the study in r²SCAN traps a hole 1.17 eV from the valence-band top, at a charge of 0. Methods can differ by half an eV or more on such a carrier, even on one structure."]}, "run_times": {"this_property": ["Our DFT code, r²SCAN single point (18 atoms, 48 k-points): 11 s on 4 vCPUs (Intel Xeon).", "Our DFT code, HSE06 single point with band energies (18 atoms, 32 k-points, bands at 1 k-point): 31 s on 16 vCPUs (Intel Xeon).", "Our DFT code, r²SCAN single point with band energies (18 atoms, 144 k-points, bands at 4 k-points): 23 s on 4 vCPUs (Intel Xeon).", "Our DFT code, r²SCAN DFPT Γ-point phonons, permittivity and Born charges with their ground state (18 atoms, 48 k-points, further k-points of its own for the field's response): 26 s on 16 vCPUs (AMD EPYC).", "pydefect, finite-size charge corrections, 24 runs: 1 to 3 s each on 4 vCPUs (AMD EPYC), summing to 46 s.", "Its runs, timed or not, include those on the perfect crystal, and the semilocal search for the defect's structures."]}}